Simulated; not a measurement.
{"formula": "Zn0.978Ca0.022Se", "space_group": "F-43m", "property": "random alloy", "of": {"alloy": "Zn1-xCaxSe", "x": 0.022}, "method": {"name": "r²SCAN on a special quasirandom cell of 90 atoms, at 0 K and without the entropy of mixing; the gap is HSE06's without spin–orbit coupling, self-consistent on one k-point, plus what a dense mesh adds in the end members, and with degenerate band edges averaged", "program": "The DFT code, and icet 4.0 for the arrangement", "known_error": "In our tests on 14 alloys of tetrahedral semiconductors, the gap (with spin–orbit coupling, where that was calculated) was on average 0.2 eV narrower than the measured one (mostly at low temperature)."}, "notes": ["The gap with spin–orbit coupling is HSE06's, less the 0.12 eV that the coupling takes from the end members' gaps in r²SCAN, in proportion.", "In our tests two codes' mixing energies differed by up to 1.3 meV per atom, which here would be 0.12 eV in the interaction parameter.", "The cell holds a single Ca atom, so it shows an isolated impurity and no clusters.", "The distances are means over each shared site's 4 nearest atoms.", "The formation energy is relative to hcp Zn, fcc Ca and trigonal Se."], "structure": {"cell": {"a": 5.685}, "sites": [[{"Zn": 0.978, "Ca": 0.022}, "4a", 0, 0, 0], ["Se", "4c", 0.25, 0.25, 0.25]], "relaxed_in": "r²SCAN", "starting_structure": "one between the relaxed ZnSe and CaSe, both begun in the structure of ZnSe, which is a measured one from the Crystallography Open Database"}, "values": {"band_gap_eV": 2.43, "band_gap_with_spin_orbit_eV": 2.31, "gap_type": "direct", "valence_top_at": "Γ", "conduction_bottom_at": "Γ", "bowing_at_this_x_eV": 1.26, "end_members_gaps_in_this_structure_eV": {"ZnSe": 2.42, "CaSe": 4.09}, "mixing_energy_meV_per_atom": 6.9, "interaction_parameter_eV_per_shared_site": 0.632, "formation_energy_eV_per_atom": -0.87, "density_g_per_cm3": 5.2, "volume_Å3_per_atom": 22.96, "volume_above_vegards_law_percent": -0.1, "mean_nearest_neighbour_distances_Å": {"Zn–Se": 2.46, "Ca–Se": 2.75}}, "ground_state": {"method": "r²SCAN", "program": "dft", "energy_above_hull_meV_per_atom": 14}, "notes_on_the_results": {"notes": ["The bowing is of the gap at Γ, which is 2.42 eV in ZnSe and 4.17 in CaSe.", "Among measured and predicted phases the hull is of ZnSe (F-43m) and CaSe (Fm-3m), and lies 7 meV per atom below the end members in this structure, from which the mixing energy is taken.", "The structure is the supercell's average, in ZnSe's symmetry, and the atoms lie up to 0.29 Å from its sites. A learned potential took the relaxation's first steps, and DFT finished it."]}, "run_times": {"this_property": ["r²SCAN single point, 2 runs (2 atoms): 5 s (6×6×6 k-mesh, spin-polarised) and 5 s (9×9×9 k-mesh) on 4 vCPUs (Intel Xeon).", "r²SCAN relaxation (2 atoms, 6×6×6 k-mesh, 4 steps): 4 s on 4 vCPUs (Intel Xeon).", "r²SCAN single point with band energies, 2 runs (2 atoms, 6×6×6 k-mesh): 4 s (bands at 51 k-points) and 4 s (bands at 2 k-points) on 4 vCPUs (Intel Xeon).", "The learned potential PET-MAD, first guess at the structure, which DFT may not use (2 atoms): 15 s on 4 vCPUs (AMD EPYC).", "r²SCAN single point, 4 runs (2 atoms): from 3 s (5×5×5 k-mesh, spin-polarised) to 6 s (360 k-points) on 4 vCPUs (AMD EPYC), summing to 17 s.", "r²SCAN relaxation, 3 runs (2 atoms): from 4 s (5×5×5 k-mesh, 4 steps) to 4 s (8×8×8 k-mesh, 2 steps) on 4 vCPUs (AMD EPYC), summing to 12 s.", "r²SCAN relaxation (90 atoms, 2×2×2 k-mesh, 4 steps): 2.4 min on 16 vCPUs (Intel Xeon).", "r²SCAN single point with band energies, 4 runs (2 atoms): from 3 s (5×5×5 k-mesh, bands at 48 k-points) to 3 s (45 k-points, bands at 3 k-points) on 4 vCPUs (AMD EPYC), summing to 12 s.", "r²SCAN single point with band energies (90 atoms, 1 k-point, bands at 1 k-point): 20 s on 16 vCPUs (Intel Xeon).", "The learned potential PET-MAD, relaxations of the shaken end members, with the choice of their supercell (90 atoms): 59 s on 4 vCPUs (Intel Xeon).", "HSE06 single point with band energies, 4 runs (2 atoms, bands at 3 k-points): from 3 s (4×4×4 k-mesh) to 8 s (45 k-points) on 16 vCPUs, summing to 21 s.", "icet and the learned potential PET-MAD, search for a special quasirandom structure, and its relaxation to start DFT from (90 atoms): 37 s on 4 vCPUs (Intel Xeon).", "r²SCAN+SOC single point with band energies, 2 runs (2 atoms, 45 k-points, bands at 3 k-points): 4 to 5 s each on 4 vCPUs (AMD EPYC).", "HSE06 single point with unfolded bands (90 atoms, 1 k-point, bands at 1 k-point): 15 min on 32 vCPUs (AMD EPYC).", "Together these used 9.0 vCPU-hours.", "Its runs, timed or not, include those on its pure end members."]}}